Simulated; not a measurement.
{"formula": "SiC", "crystal": "4H-SiC", "space_group": "P6_3mc", "property": "how much a point defect lowers the lattice thermal conductivity", "of": {"defect": "Pt between the atoms", "charge": 0, "unpaired_electrons": 0, "masses_amu": {"Pt": 195.1}, "1e20_per_cm3_as_percent_of_the_atoms": 0.1}, "series": ["Defects between the atoms in 4H-SiC, at a charge of 0, as scatterers of heat", "Pt between the atoms in 4H-SiC, at each charge, as a scatterer of heat", "Pt between the atoms in different crystals, at a charge of 0, as a scatterer of heat"], "method": {"programs": "VASP 6.6.1 for the forces, phono3py 4.13 for three-phonon scattering and the Boltzmann equation, FourPhonon 1.3 for four-phonon scattering, and our own scripts for the sum over the three lowest branches, isotope scattering (by Tamura's formula), relaxations, force constants and T-matrix", "steps": ["The defect's spin and starting structure were taken from a separate search of ours in VASP, among several structures. By that search's energies in r²SCAN, set against HSE06's band edges, this is its stable charge for Fermi levels from 1.77 to 2.79 eV above the valence-band top, in a gap of 3.14 eV.", "It was relaxed in r²SCAN in supercells of 72 and 256 sites, and from r²SCAN's structure in HSE06 and in PBEsol in 72, each at that method's own lattice constants. Since one k-point can distort a defect in the small supercell, r²SCAN relaxed it there with 3 symmetric ones, and the force that one alone then leaves was taken out of the other two methods' relaxations. Its distances and stretching constants are given for the large supercell in r²SCAN, and for the small one in the other two.", "In each of those, force constants were calculated for the guest and its first neighbours, and for any far-moved or spin-bearing atoms and their neighbours, by moves of ±0.02 Å, with symmetry used for equivalent atoms. In r²SCAN's small supercell that was done for the nearest 19 atoms, out to about the second neighbours, and every method takes the outer ones' part from there. HSE06 and PBEsol take the change from the small supercell to the large one from r²SCAN. Further out, to about 8 Å, the change in the force constants comes from the defect's strain and the pure crystal's third-order constants.", "Each phonon's rate of scattering is the T-matrix's, which holds to all orders for one defect in an endless crystal (after Mingo and others, 2010). It's averaged over the defect's orientations, multiplied by the concentration, and added to the phonon's other rates. A rate that is given for a frequency is a weighted mean over the phonons within about 12% of it, each scaled to it as the fourth power (or within about 20% and as the square, for the pure crystal's). So near a sharp resonance it can be far from the rate at that very frequency. Mass and bonds interfere, so their separate parts don't add up to the whole. A resonance here is a frequency at which one scattering channel's phase shift rises through an odd multiple of π/2, where that channel scatters as strongly as it can. It may be sharp or very broad, and is counted only if the shift goes on by at least 0.1π before it falls back. The shifts are found with the crystal's spectrum smoothed over about 0.2% of its highest frequency, so a resonance that needs a sharper feature of that spectrum, such as a flat band's edge, isn't counted. In 200 tests on coarser grids of frequencies and wavevectors, 96% gave the same result within 3%. In the others the lowest resonance moved by up to 60%, or was found on only one grid.", "The pure crystal was relaxed in each method, at 0 K and with no thermal expansion. HSE06's was relaxed in r²SCAN with the hybrid's change in the forces and stress added, as found in a supercell of 72 atoms.", "Its harmonic force constants come from moving each atom by ±0.02 Å, in r²SCAN in a supercell of 256 atoms. HSE06's and PBEsol's are those, plus the method's own difference from r²SCAN in 72 atoms. Each supercell has one k-point, away from Γ, and a cutoff of 420 eV. The dipoles' long-range part has VASP's Born charges in PBEsol, and the electronic permittivity in r²SCAN from our DFT code. It's multiplied by 1.02 in HSE06 and 0.92 in PBEsol, as fitted to their distant force constants.", "Its third- and fourth-order constants were fitted to the forces in small, randomly shaken supercells, in r²SCAN and in PBEsol. HSE06 has no fit of its own. It takes r²SCAN's, with the third order multiplied by 1.03, the ratio of the two methods' cubic forces in one shaken supercell.", "The conductivity is the lattice's alone, with three-phonon, four-phonon and natural isotope scattering, and is a mean over directions unless one is named. Relaxation times were summed over a mesh of 3,703 wavevectors, except in the three lowest branches, which our own script summed over 6,000 distinct ones that crowd towards Γ. There the three- and four-phonon rates are interpolated, with the three-phonon ones near Γ calculated on meshes two and four times as fine. For longer waves than were calculated, both are taken to fall as the square of the frequency. What the full solution of the Boltzmann equation adds to the relaxation times' result was taken from a mesh of 1,125 wavevectors, and the tunnelling between branches was added."], "known_error": "This method missed our pass mark against measurements at 300 K. For 11 impurities that give few free carriers, r²SCAN's added thermal resistivity is typically off by a factor of 1.6, either way, where the mark was 1.5. The worst three are off by 2.5 to 3, and the conductivity itself typically by 22%. Of 21 pairs of their samples that differ clearly, 15 are in the right order. A twelfth impurity gave no result. No interstitial is in that check. The change in the force constants is cut off beyond the nearest atoms, in every method alike. Against r²SCAN's own forces for a frozen sound wave, on ten dopants, that put the bonds' part of the scattering off by about 10% in the middle of the acoustic band, and by a typical factor of 1.5 (2.7 at worst) at the lowest frequencies tested, either way. Against published calculations of 12 defects, r²SCAN's added resistivity is within 40% for nine. For three shallow dopants it's about two to four times smaller than theirs, which we haven't explained."}, "results": {"r²SCAN": {"mean_conductivity_at_300_K_W_per_m_K": {"pure": 412, "1e17 per cm³": 406, "1e18 per cm³": 366, "1e19 per cm³": 241, "1e20 per cm³": 87.8, "1e21 per cm³": 22.2}, "defects_per_cm3_that_lower_it_by": {"a tenth": 8.7e+17, "half": 1.6e+19}, "with_1e20_defects_per_cm3": {"fall_at_300_K_percent": 79, "added_thermal_resistivity_at_300_K_m_K_per_kW": 9.0, "conductivity_at_300_K_with_part_of_the_scattering_W_per_m_K": {"the change of the bonds alone, as if the guest had no mass": 142}, "other_conductivities_W_per_m_K": {"across c, at 300 K": {"pure": 438, "with_defects": 88.3}, "along c, at 300 K": {"pure": 360, "with_defects": 86.9}, "at 200 K": {"pure": 898, "with_defects": 116}, "at 400 K": {"pure": 260, "with_defects": 74.3}, "at 600 K": {"pure": 150, "with_defects": 58.5}, "with boundaries that limit free paths to 20 nm, at 300 K": {"pure": 32.1, "with_defects": 21.7}, "with boundaries that limit free paths to 100 nm, at 300 K": {"pure": 93.8, "with_defects": 39.5}, "with boundaries that limit free paths to 1000 nm, at 300 K": {"pure": 233, "with_defects": 54.5}}, "below_which_half_of_the_heat_is_carried_by_relaxation_times_at_300_K": {"frequency_THz": {"pure": 5.1}, "free_path_nm": {"pure": 700}}, "mean_scattering_rates_of_phonons_at_300_K_per_ns": {"2 THz": {"by_the_defects": 12, "by_their_bonds_alone": 1.1, "in_the_pure_crystal": 1.9}, "3 THz": {"by_the_defects": 740, "by_their_bonds_alone": 9.2, "in_the_pure_crystal": 6.6}, "4 THz": {"by_the_defects": 210, "by_their_bonds_alone": 69, "in_the_pure_crystal": 6.6}, "6 THz": {"by_the_defects": 160, "by_their_bonds_alone": 170, "in_the_pure_crystal": 22}, "8 THz": {"by_the_defects": 170, "by_their_bonds_alone": 160, "in_the_pure_crystal": 30}, "12 THz": {"by_the_defects": 140, "by_their_bonds_alone": 140, "in_the_pure_crystal": 100}}}, "lowest_resonance": {"frequency_THz": 2.8}, "the_guest's_neighbours": [{"to": "2 C", "distance_Å": 2.0, "stretching_constant_eV_per_Å2": 19.7}, {"to": "1 Si", "distance_Å": 2.12, "stretching_constant_eV_per_Å2": 23.6}, {"to": "1 C", "distance_Å": 2.22, "stretching_constant_eV_per_Å2": 7.7}, {"to": "1 Si", "distance_Å": 2.26, "stretching_constant_eV_per_Å2": 13.3}, {"to": "1 Si", "distance_Å": 2.29, "stretching_constant_eV_per_Å2": 11.5}], "principal_stiffnesses_against_moving_that_atom_alone_eV_per_Å2": {"Pt": [13.4, 31.8, 50.4]}}, "HSE06": {"mean_conductivity_at_300_K_W_per_m_K": {"pure": 454, "1e17 per cm³": 446, "1e18 per cm³": 401, "1e19 per cm³": 259, "1e20 per cm³": 91.7, "1e21 per cm³": 23.1}, "defects_per_cm3_that_lower_it_by": {"a tenth": 8.2e+17, "half": 1.5e+19}, "with_1e20_defects_per_cm3": {"fall_at_300_K_percent": 80, "added_thermal_resistivity_at_300_K_m_K_per_kW": 8.7, "conductivity_at_300_K_with_part_of_the_scattering_W_per_m_K": {"the change of the bonds alone, as if the guest had no mass": 153}, "other_conductivities_W_per_m_K": {"across c, at 300 K": {"pure": 482, "with_defects": 92.2}, "along c, at 300 K": {"pure": 396, "with_defects": 90.7}, "at 200 K": {"pure": 973, "with_defects": 120}, "at 400 K": {"pure": 287, "with_defects": 78.1}, "at 600 K": {"pure": 165, "with_defects": 62.0}, "with boundaries that limit free paths to 20 nm, at 300 K": {"pure": 33.0, "with_defects": 22.3}, "with boundaries that limit free paths to 100 nm, at 300 K": {"pure": 98.2, "with_defects": 40.9}, "with boundaries that limit free paths to 1000 nm, at 300 K": {"pure": 251, "with_defects": 56.5}}, "below_which_half_of_the_heat_is_carried_by_relaxation_times_at_300_K": {"frequency_THz": {"pure": 5.1}, "free_path_nm": {"pure": 820}}, "mean_scattering_rates_of_phonons_at_300_K_per_ns": {"2 THz": {"by_the_defects": 13, "by_their_bonds_alone": 0.99, "in_the_pure_crystal": 1.8}, "3 THz": {"by_the_defects": 790, "by_their_bonds_alone": 8.0, "in_the_pure_crystal": 6.0}, "4 THz": {"by_the_defects": 190, "by_their_bonds_alone": 57, "in_the_pure_crystal": 5.9}, "6 THz": {"by_the_defects": 170, "by_their_bonds_alone": 180, "in_the_pure_crystal": 20}, "8 THz": {"by_the_defects": 170, "by_their_bonds_alone": 160, "in_the_pure_crystal": 30}, "12 THz": {"by_the_defects": 140, "by_their_bonds_alone": 140, "in_the_pure_crystal": 91}}}, "lowest_resonance": {"frequency_THz": 2.8}, "the_guest's_neighbours": [{"to": "1 C", "distance_Å": 1.98, "stretching_constant_eV_per_Å2": 22.4}, {"to": "1 C", "distance_Å": 1.99, "stretching_constant_eV_per_Å2": 20.6}, {"to": "1 Si", "distance_Å": 2.11, "stretching_constant_eV_per_Å2": 24.2}, {"to": "1 C", "distance_Å": 2.17, "stretching_constant_eV_per_Å2": 9.2}, {"to": "1 Si", "distance_Å": 2.23, "stretching_constant_eV_per_Å2": 14.3}, {"to": "1 Si", "distance_Å": 2.27, "stretching_constant_eV_per_Å2": 11.9}, {"to": "1 Si", "distance_Å": 2.49, "stretching_constant_eV_per_Å2": 4.7}], "principal_stiffnesses_against_moving_that_atom_alone_eV_per_Å2": {"Pt": [13.6, 32.6, 51.2]}}, "PBEsol": {"mean_conductivity_at_300_K_W_per_m_K": {"pure": 415, "1e17 per cm³": 408, "1e18 per cm³": 366, "1e19 per cm³": 238, "1e20 per cm³": 86.1, "1e21 per cm³": 21.9}, "defects_per_cm3_that_lower_it_by": {"a tenth": 8e+17, "half": 1.5e+19}, "with_1e20_defects_per_cm3": {"fall_at_300_K_percent": 79, "added_thermal_resistivity_at_300_K_m_K_per_kW": 9.2, "conductivity_at_300_K_with_part_of_the_scattering_W_per_m_K": {"the change of the bonds alone, as if the guest had no mass": 143}, "other_conductivities_W_per_m_K": {"across c, at 300 K": {"pure": 440, "with_defects": 86.9}, "along c, at 300 K": {"pure": 363, "with_defects": 84.7}, "at 200 K": {"pure": 888, "with_defects": 112}, "at 400 K": {"pure": 262, "with_defects": 72.8}, "at 600 K": {"pure": 151, "with_defects": 57.3}, "with boundaries that limit free paths to 20 nm, at 300 K": {"pure": 31.6, "with_defects": 21.4}, "with boundaries that limit free paths to 100 nm, at 300 K": {"pure": 92.0, "with_defects": 38.8}, "with boundaries that limit free paths to 1000 nm, at 300 K": {"pure": 230, "with_defects": 53.4}}, "below_which_half_of_the_heat_is_carried_by_relaxation_times_at_300_K": {"frequency_THz": {"pure": 4.9}, "free_path_nm": {"pure": 850}}, "mean_scattering_rates_of_phonons_at_300_K_per_ns": {"2 THz": {"by_the_defects": 16, "by_their_bonds_alone": 1.1, "in_the_pure_crystal": 2.2}, "3 THz": {"by_the_defects": 750, "by_their_bonds_alone": 9.0, "in_the_pure_crystal": 6.0}, "4 THz": {"by_the_defects": 160, "by_their_bonds_alone": 70, "in_the_pure_crystal": 5.8}, "6 THz": {"by_the_defects": 160, "by_their_bonds_alone": 150, "in_the_pure_crystal": 23}, "8 THz": {"by_the_defects": 160, "by_their_bonds_alone": 160, "in_the_pure_crystal": 35}, "12 THz": {"by_the_defects": 150, "by_their_bonds_alone": 140, "in_the_pure_crystal": 100}}}, "lowest_resonance": {"frequency_THz": 2.7}, "the_guest's_neighbours": [{"to": "1 C", "distance_Å": 1.98, "stretching_constant_eV_per_Å2": 21.2}, {"to": "1 C", "distance_Å": 1.99, "stretching_constant_eV_per_Å2": 19.4}, {"to": "1 Si", "distance_Å": 2.13, "stretching_constant_eV_per_Å2": 22.4}, {"to": "1 C", "distance_Å": 2.18, "stretching_constant_eV_per_Å2": 8.1}, {"to": "1 Si", "distance_Å": 2.25, "stretching_constant_eV_per_Å2": 13.8}, {"to": "1 Si", "distance_Å": 2.29, "stretching_constant_eV_per_Å2": 11.6}, {"to": "1 Si", "distance_Å": 2.49, "stretching_constant_eV_per_Å2": 4.7}], "principal_stiffnesses_against_moving_that_atom_alone_eV_per_Å2": {"Pt": [13.0, 30.7, 48.3]}}}, "agreement": "At 300 K, 1e20 of these defects per cm³ lower the mean conductivity by 79% in r²SCAN, 80% in HSE06 and 79% in PBEsol. So the methods agree closely on the added resistivity, whose largest value is 1.06 times the smallest. The lowest resonance is at 2.8 THz in r²SCAN, 2.8 THz in HSE06 and 2.7 THz in PBEsol.", "structure": {"host": {"cell_in_Å": {"r²SCAN": {"a": 3.076, "c": 10.071}, "HSE06": {"a": 3.069, "c": 10.048}, "PBEsol": {"a": 3.079, "c": 10.08}}, "sites_in_r²SCAN": [["Si", "2a", 0.0, 0.0, 0.0], ["Si", "2b", 0.3333, 0.6667, 0.25], ["C", "2a", 0.0, 0.0, 0.1874], ["C", "2b", 0.3333, 0.6667, 0.4381]], "starting_structure": "a calculated one from the Alexandria database"}, "the_guest's_place_in_r²SCAN_as_fractions_of_the_cell": [0.688, 0.247, 0.43], "nearby_atoms_in_r²SCAN_in_Å_from_the_guest_with_x_along_a_and_y_in_the_plane_of_a_and_b": [["Pt", 0.0, 0.0, 0.0], ["C", -0.67, -1.88, -0.09], ["C", 1.52, 1.31, 0.06], ["Si", 1.83, -0.56, 0.91], ["C", -1.86, 1.2, 0.03], ["Si", -1.97, -0.79, 0.75], ["Si", -0.26, 2.14, 0.76], ["Si", -0.3, -1.63, -1.89], ["Si", 1.38, 1.14, -1.86], ["Si", -1.78, 1.14, -1.86], ["C", 1.32, -0.68, -2.45], ["C", 1.42, -0.66, 2.7], ["C", -1.79, -0.65, -2.5], ["C", -0.2, 2.02, -2.46], ["Si", -0.2, 0.22, 3.19], ["C", -1.77, -0.68, 2.61], ["C", -0.2, 2.03, 2.62]]}, "notes": {"on all the methods": ["These values are for this defect alone, spread at random, with no clusters or precipitates. The higher concentrations may be far more than the crystal can dissolve.", "Spin–orbit coupling is left out.", "In r²SCAN, the added resistivity at 1e20 per cm³ changes by 5.4% without the finest mesh of wavevectors, by relaxation times, and by 1.1% if the second neighbours' own force constants come from the strain alone.", "In the small supercell, one k-point leaves a force of up to 0.36 eV/Å in r²SCAN on the structure that was relaxed with several. So the defect feels its periodic images strongly there, and the other methods' differences from r²SCAN are less sure.", "The pure crystal's own force constants and scattering rates were calculated once beforehand, in 392 core-hours, which the runs below leave out."]}, "run_times": ["r²SCAN relaxation in VASP, 2 runs (73 to 257 atoms): 425 to 1,549 s each on 32 vCPUs (Intel Xeon).", "r²SCAN relaxation in VASP (73 atoms): 66 s on 16 vCPUs (AMD EPYC).", "r²SCAN force constants in VASP, 2 runs (73 atoms): 4,462 to 8,304 s each on 16 vCPUs (AMD EPYC).", "the change in the force constants, and the supercell's stability, 4 runs: 1 to 2 s each on 4 vCPUs (AMD EPYC, Intel Xeon).", "r²SCAN force constants in VASP, 11 runs (257 atoms): 1,550 to 4,081 s each on 32 vCPUs (AMD EPYC, Intel Xeon).", "the T-matrix, and the Boltzmann equation in phono3py, 3 runs: 244 to 250 s each on 16 vCPUs (AMD EPYC, Intel Xeon).", "the scattering's phase shifts, for any resonances, 3 runs: 66 to 84 s each on 16 vCPUs (AMD EPYC).", "HSE06 relaxation in VASP (73 atoms): 380 s on 16 vCPUs (AMD EPYC).", "HSE06 force constants in VASP, 3 runs (73 atoms): 805 to 2,216 s each on 16 vCPUs (AMD EPYC, Intel Xeon).", "PBEsol relaxation in VASP (73 atoms): 90 s on 16 vCPUs (Intel Xeon).", "PBEsol force constants in VASP (73 atoms): 1,248 s on 16 vCPUs (AMD EPYC)."]}